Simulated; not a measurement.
{"material": "amorphous SiO₂/largely crystalline HfO₂ with an oxide layer of 75% Nb and 25% Y", "family": "dipole layers between amorphous silica and largely crystalline hafnia", "design": {"dopant": "Y", "codopant": "Nb", "share": 75}, "added_cations_1e14_per_cm2": {"Nb": 5.44, "Y": 1.81}, "method": "Learned potentials made this structure. NEP89 quenched the two films, and PET-MAD relaxed them, and then, with every mass set to 25 u, melted the middle of the stack at 5000 K, held it at 3200 K for 4.5 ps, cooled it to 1400 K in 9 ps and then to 100 K, and relaxed it. r²SCAN at 500 eV (PAW, Γ point, dipole correction) then relaxed it for up to 12 steps, towards 0.12 eV/Å. Atoms tagged 0 stayed where the potentials put them, and those tagged 2 moved as one body. The undoped stacks' and crystalline oxides' values were calculated beforehand in the DFT code, with the same PAW files. A threshold shift is the vacuum step of a blank, which is the same stack with a layer of HfO₂, less this stack's.", "check_against_measurements": "This method missed its check: for six elements, differences between mean shifts were 0.32 V off, where 0.25 was allowed and predicting no change gives 0.44. That supports a large change's direction, and not its size. The other quantities are unchecked. No measured shift was compared for Nb. Measured with Y alone, in other stacks: −0.14 V for 0.1 nm of its oxide, and −0.22 V for 0.7 nm (Zheng et al., IEEE Transactions on Electron Devices, 2022).", "limits": "There is no silicon channel, gate metal or fixed charge, and the layer was put at the interface by hand. The potentials have no explicit long-range electrostatics. PET-MAD's energies favour large dipoles more than r²SCAN's do, so it probably exaggerates differences between layers. The slab's free faces can set its gap. The melt's height is fixed by an assumed volume for each oxide, which the added thickness mostly repeats.", "note": "This is one small glass. Its step scatters from glass to glass by 0.6 to 1.2 V, depending on the layer, so only the mean of many is a prediction. A state's shares are as the DFT code divides it among the atoms, and another division would give other shares.", "zero_of_the_shifts": "The blank only adds HfO₂ to HfO₂, which should shift nothing, yet its vacuum step lies 0.26 ± 0.05 V from that of the stack with no layer, for an unknown cause. So the zero of these shifts is unsure by about that much, and those from the blank were mostly more negative than the measured ones. This layer's mean shift is negative from the blank and positive from the stack with no layer, so the calculation doesn't show which way it moves a threshold.", "threshold_shift_of_all_cells_V": {"mean": -0.268, "standard_error": 0.062, "cells": 126, "mean_from_the_stack_with_no_layer": 0.007}, "r2SCAN": {"vacuum_step_hafnia_less_silica_eV": -2.372, "slab_gap_eV": 3.141, "highest_filled_state_shares": {"Si": 0.03, "O": 0.96, "Hf": 0.0, "Nb": 0.0, "Y": 0.01}, "lowest_empty_state_shares": {"Si": 0.02, "O": 0.32, "Hf": 0.02, "Nb": 0.65, "Y": 0.0}, "threshold_shift_V": 0.588, "largest_force_left_eV_per_angstrom": 0.114, "dopants": {"Nb": {"effective_coordination_number": 4.34, "oxygen_bond_angstrom": 1.901, "share_of_its_oxygens_on_Si": 0.33, "share_of_its_oxygens_on_Hf": 0.48}, "Y": {"effective_coordination_number": 5.02, "oxygen_bond_angstrom": 2.245, "share_of_its_oxygens_on_Si": 0.33, "share_of_its_oxygens_on_Hf": 0.33}}, "Si_O_Si_bridges": 40, "oxygens_on_one_Si": 16, "O_O_bonds": 0}, "structure_from_the_learned_potentials": {"cell_angstrom": [10.5, 10.5, 30.0], "elements": "Si Si Si O O Si O Si O O O O O Si O Si O Si O O O Si O O Si O O O O O Si Si Si O Si Si O Si O O O O Si O Si O O O O O Si Si O O O Si Si O O O Si O O Si O O O O O O O O O O Hf O Hf Hf Hf O O Hf O O O O O O Hf Hf O Hf Hf O O Hf Hf O O Hf Hf Hf O O O Hf O Hf O Hf Hf O O O O O Hf O O Hf O O O O O O O O O O Hf O O O O O Hf O O Hf O O O Hf O O O O O O Nb O Nb Nb Nb Y Y Nb O O O O O Nb O O O O O O", "tags": "01111111100001010101110111110010001100111110011111000000000100001001011121112222112112211221212212122121211122121112112211112121121122212122222111111111111111111111111111", "positions_angstrom": [[6.223, 4.49, 6.635], [5.903, 4.267, 9.676], [8.325, 2.667, 10.478], [2.38, 2.481, 10.977], [7.843, 7.669, 10.713], [0.26, 5.488, 12.678], [1.266, 4.731, 9.339], [4.49, 4.559, 20.202], [9.805, 6.132, 11.555], [4.187, 0.811, 5.985], [7.568, 8.087, 6.086], [6.368, 3.982, 8.163], [7.666, 4.291, 5.887], [4.863, 0.959, 13.757], [9.73, 7.758, 7.568], [3.749, 7.416, 11.446], [4.166, 2.169, 8.179], [7.387, 0.858, 12.327], [9.373, 4.705, 7.822], [8.498, 1.98, 11.918], [3.409, 1.079, 13.007], [2.951, 1.046, 11.441], [4.89, 8.663, 6.44], [5.629, 7.585, 14.942], [9.109, 7.613, 11.719], [6.877, 3.361, 10.576], [5.129, 7.968, 10.794], [7.147, 10.472, 10.947], [3.679, 10.112, 8.278], [10.27, 10.38, 7.295], [7.515, 0.182, 9.376], [9.988, 9.17, 8.309], [6.169, 7.696, 6.895], [6.127, 0.39, 8.46], [6.431, 7.345, 10.04], [4.367, 8.384, 14.364], [9.416, 6.224, 5.538], [9.2, 7.764, 6.033], [9.604, 3.591, 10.179], [9.916, 4.622, 13.76], [10.314, 9.176, 14.879], [10.315, 8.661, 11.25], [1.239, 9.054, 10.552], [8.571, 9.499, 8.986], [10.389, 3.931, 8.834], [6.227, 5.77, 10.073], [8.323, 1.588, 9.259], [2.957, 8.288, 15.302], [3.559, 5.831, 11.361], [8.586, 7.795, 13.204], [9.216, 4.729, 6.192], [3.746, 9.859, 6.658], [6.428, 7.874, 8.519], [5.076, 3.48, 6.03], [2.205, 9.547, 6.118], [0.645, 10.102, 5.962], [0.906, 2.618, 6.292], [0.977, 9.071, 8.929], [0.717, 1.18, 5.49], [3.748, 7.898, 12.976], [3.995, 2.358, 6.559], [5.842, 6.102, 6.597], [2.51, 2.918, 6.167], [4.596, 0.791, 8.941], [4.266, 0.783, 10.507], [0.59, 2.769, 7.912], [10.373, 3.712, 5.616], [2.428, 7.998, 10.74], [10.183, 8.895, 5.267], [3.105, 4.071, 19.482], [5.021, 9.865, 14.165], [7.884, 0.142, 13.629], [9.75, 4.699, 22.911], [4.736, 1.094, 17.794], [7.894, 4.984, 19.365], [4.342, 3.966, 9.908], [1.002, 0.564, 23.204], [6.25, 8.473, 24.301], [2.746, 3.226, 24.303], [6.25, 9.946, 22.912], [5.919, 4.186, 19.51], [9.637, 2.363, 20.7], [6.25, 1.974, 22.718], [6.516, 3.518, 16.933], [8.088, 8.75, 20.671], [4.498, 1.93, 24.676], [1.0, 1.934, 24.676], [4.51, 3.34, 21.292], [6.304, 2.304, 20.664], [9.75, 3.228, 24.304], [2.752, 9.949, 22.918], [9.713, 7.635, 20.688], [6.247, 3.225, 24.303], [6.619, 6.613, 18.916], [1.0, 7.182, 24.677], [9.753, 8.477, 24.305], [4.268, 10.148, 19.101], [2.75, 1.977, 22.718], [4.02, 6.078, 16.84], [4.5, 0.563, 23.203], [4.498, 5.811, 23.196], [7.948, 10.386, 18.976], [6.253, 7.223, 22.714], [1.053, 6.097, 21.086], [7.996, 1.93, 24.674], [0.911, 10.313, 19.239], [0.895, 8.751, 20.772], [2.75, 2.269, 20.675], [8.001, 7.18, 24.67], [0.999, 5.816, 23.2], [6.298, 7.773, 20.507], [0.996, 4.377, 24.73], [8.041, 6.168, 21.034], [0.992, 3.381, 20.716], [7.821, 7.974, 16.692], [4.499, 4.371, 24.724], [9.505, 7.337, 17.376], [4.368, 8.544, 20.638], [9.756, 1.979, 22.72], [2.751, 8.475, 24.303], [2.587, 1.0, 19.192], [5.191, 1.71, 15.141], [7.968, 3.521, 20.895], [8.023, 0.904, 21.04], [7.998, 4.372, 24.726], [9.72, 9.03, 18.684], [9.752, 9.949, 22.916], [6.219, 9.5, 19.3], [1.406, 4.548, 12.109], [6.249, 4.696, 22.911], [2.582, 7.598, 20.604], [9.64, 3.725, 19.023], [4.502, 7.178, 24.67], [2.749, 7.226, 22.716], [9.761, 7.228, 22.717], [1.191, 3.756, 17.554], [7.999, 5.811, 23.199], [0.89, 0.872, 21.052], [2.747, 4.699, 22.915], [8.0, 0.561, 23.203], [4.502, 9.62, 24.728], [7.999, 9.621, 24.729], [1.002, 9.625, 24.733], [1.084, 4.862, 19.328], [2.384, 6.489, 18.914], [4.536, 8.66, 17.539], [7.316, 5.202, 14.848], [6.953, 1.688, 18.91], [4.444, 6.005, 20.935], [9.883, 6.312, 19.133], [2.587, 4.327, 10.634], [4.582, 0.872, 20.89], [6.187, 1.749, 16.832], [10.416, 2.422, 17.452], [3.109, 7.548, 17.323], [7.613, 8.914, 14.702], [6.248, 6.227, 16.619], [0.922, 7.84, 14.944], [9.725, 1.193, 19.034], [10.017, 6.479, 15.563], [2.494, 9.008, 18.892], [5.914, 1.474, 12.653], [7.565, 0.356, 16.936], [8.94, 4.779, 15.374], [1.777, 10.46, 11.173], [1.093, 7.713, 16.914], [1.027, 6.754, 13.41], [8.438, 5.458, 17.279], [0.802, 0.854, 17.233], [9.324, 2.963, 16.02]]}, "structure_after_r2SCAN": {"cell_angstrom": [10.5, 10.5, 30.0], "elements": "Si Si Si O O Si O Si O O O O O Si O Si O Si O O O Si O O Si O O O O O Si Si Si O Si Si O Si O O O O Si O Si O O O O O Si Si O O O Si Si O O O Si O O Si O O O O O O O O O O Hf O Hf Hf Hf O O Hf O O O O O O Hf Hf O Hf Hf O O Hf Hf O O Hf Hf Hf O O O Hf O Hf O Hf Hf O O O O O Hf O O Hf O O O O O O O O O O Hf O O O O O Hf O O Hf O O O Hf O O O O O O Nb O Nb Nb Nb Y Y Nb O O O O O Nb O O O O O O", "tags": "01111111100001010101110111110010001100111110011111000000000100001001011121112222112112211221212212122121211122121112112211112121121122212122222111111111111111111111111111", "positions_angstrom": [[6.223, 4.49, 6.635], [5.886, 4.263, 9.672], [8.298, 2.656, 10.477], [2.431, 2.485, 11.098], [7.852, 7.662, 10.711], [0.22, 5.471, 12.749], [1.262, 4.711, 9.393], [4.41, 4.591, 20.41], [9.828, 6.113, 11.571], [4.187, 0.811, 5.985], [7.568, 8.087, 6.086], [6.368, 3.982, 8.163], [7.666, 4.291, 5.887], [4.892, 0.903, 13.84], [9.73, 7.758, 7.568], [3.745, 7.406, 11.502], [4.166, 2.169, 8.179], [7.402, 0.804, 12.328], [9.373, 4.705, 7.822], [8.479, 1.958, 11.917], [3.449, 0.992, 13.057], [2.988, 1.019, 11.485], [4.89, 8.663, 6.44], [5.574, 7.516, 15.038], [9.119, 7.589, 11.71], [6.832, 3.323, 10.576], [5.133, 7.926, 10.834], [7.128, 10.459, 10.936], [3.679, 10.112, 8.278], [10.27, 10.38, 7.295], [7.511, 0.178, 9.367], [9.988, 9.17, 8.309], [6.169, 7.696, 6.895], [6.127, 0.39, 8.46], [6.433, 7.332, 10.041], [4.335, 8.345, 14.454], [9.416, 6.224, 5.538], [9.2, 7.764, 6.033], [9.573, 3.588, 10.169], [9.824, 4.648, 13.84], [10.216, 9.079, 15.024], [10.324, 8.648, 11.264], [1.246, 9.05, 10.553], [8.571, 9.499, 8.986], [10.389, 3.931, 8.834], [6.251, 5.755, 10.073], [8.317, 1.581, 9.261], [2.946, 8.254, 15.422], [3.528, 5.82, 11.465], [8.588, 7.707, 13.205], [9.216, 4.729, 6.192], [3.746, 9.859, 6.658], [6.428, 7.874, 8.519], [5.076, 3.48, 6.03], [2.205, 9.547, 6.118], [0.645, 10.102, 5.962], [0.906, 2.618, 6.292], [0.977, 9.071, 8.929], [0.717, 1.18, 5.49], [3.737, 7.916, 13.036], [3.995, 2.358, 6.559], [5.842, 6.102, 6.597], [2.51, 2.918, 6.167], [4.596, 0.791, 8.941], [4.282, 0.782, 10.517], [0.59, 2.769, 7.912], [10.373, 3.712, 5.616], [2.438, 7.996, 10.769], [10.183, 8.895, 5.267], [3.028, 4.094, 19.692], [5.036, 9.815, 14.284], [7.924, 0.014, 13.581], [9.669, 4.757, 23.112], [4.638, 1.044, 17.888], [7.826, 5.03, 19.538], [4.307, 4.018, 9.893], [0.92, 0.622, 23.405], [6.169, 8.53, 24.502], [2.665, 3.284, 24.504], [6.169, 10.004, 23.113], [5.838, 4.236, 19.715], [9.554, 2.402, 20.898], [6.168, 2.032, 22.919], [6.376, 3.526, 17.112], [8.02, 8.798, 20.883], [4.417, 1.987, 24.877], [0.918, 1.992, 24.877], [4.43, 3.39, 21.516], [6.225, 2.353, 20.864], [9.668, 3.286, 24.504], [2.67, 10.007, 23.119], [9.634, 7.668, 20.863], [6.165, 3.283, 24.504], [6.58, 6.661, 19.086], [0.918, 7.24, 24.878], [9.672, 8.535, 24.506], [4.199, 10.171, 19.264], [2.669, 2.034, 22.919], [3.963, 6.073, 17.039], [4.418, 0.62, 23.404], [4.416, 5.869, 23.398], [7.865, 10.432, 19.139], [6.172, 7.281, 22.915], [0.97, 6.143, 21.283], [7.914, 1.988, 24.876], [0.838, 10.338, 19.431], [0.818, 8.786, 20.962], [2.673, 2.301, 20.874], [7.919, 7.238, 24.871], [0.918, 5.874, 23.402], [6.237, 7.81, 20.69], [0.914, 4.434, 24.931], [7.965, 6.216, 21.226], [0.913, 3.422, 20.916], [7.792, 7.968, 16.752], [4.417, 4.429, 24.925], [9.441, 7.346, 17.516], [4.291, 8.575, 20.825], [9.674, 2.037, 22.921], [2.669, 8.533, 24.504], [2.516, 1.027, 19.395], [5.211, 1.666, 15.231], [7.894, 3.575, 21.075], [7.931, 0.972, 21.249], [7.917, 4.43, 24.927], [9.64, 9.036, 18.862], [9.671, 10.007, 23.118], [6.152, 9.516, 19.486], [1.363, 4.527, 12.187], [6.168, 4.754, 23.112], [2.51, 7.634, 20.787], [9.565, 3.741, 19.21], [4.42, 7.236, 24.871], [2.667, 7.284, 22.917], [9.679, 7.286, 22.918], [1.117, 3.783, 17.76], [7.917, 5.869, 23.4], [0.82, 0.916, 21.252], [2.665, 4.757, 23.116], [7.918, 0.619, 23.404], [4.42, 9.677, 24.929], [7.917, 9.679, 24.93], [0.921, 9.683, 24.934], [1.007, 4.895, 19.524], [2.307, 6.514, 19.104], [4.48, 8.647, 17.734], [7.284, 5.22, 14.999], [6.806, 1.7, 19.105], [4.356, 6.039, 21.138], [9.805, 6.337, 19.31], [2.575, 4.323, 10.702], [4.506, 0.922, 21.072], [6.1, 1.75, 16.982], [10.336, 2.457, 17.65], [3.051, 7.549, 17.494], [7.618, 8.81, 14.69], [6.193, 6.213, 16.754], [0.898, 7.809, 15.08], [9.642, 1.216, 19.247], [10.022, 6.415, 15.748], [2.417, 9.035, 19.065], [5.95, 1.416, 12.747], [7.537, 0.423, 17.144], [8.914, 4.787, 15.488], [1.798, 10.454, 11.183], [1.05, 7.715, 17.061], [0.948, 6.721, 13.555], [8.368, 5.467, 17.443], [0.722, 0.885, 17.452], [9.281, 2.987, 16.193]]}, "run_times": ["melt and quench of 2 cells with the learned potential PET-MAD, 64 runs (170 atoms): 3,307 to 7,091 s each on 4 vCPUs (AMD EPYC, Intel Xeon).", "r²SCAN relaxation, 127 runs (170 atoms): 112 to 1,051 s each on 16 vCPUs (AMD EPYC, Intel Xeon).", "HSE06 single point, 4 runs (170 atoms): 429 to 949 s each on 16 vCPUs (AMD EPYC, Intel Xeon)."]}